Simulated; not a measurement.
{"formula": "Pb2B2O5", "space_group": "P1", "property": "spin–orbit splittings at the band edges", "method": {"name": "r²SCAN with spin–orbit coupling", "program": "dft", "known_error": "In our tests on 11 semiconductors with no atom heavier than tellurium, r²SCAN's split-off energies were typically 5% under the measured ones (in Carrier and Wei, arXiv:cond-mat/0403409), while its gaps are usually too narrow, and its spin splittings have had only one test against measurement (Sakano et al., arXiv:1205.3005)."}, "notes": ["The bands, and so the gap, were made self-consistent with spin–orbit coupling, with no atom moved.", "Coordinates of k are in the reciprocal axes of the conventional cell.", "The remaining notes are on the crystal's structure and ground state.", "The gap in r²SCAN is typically 20 to 30% too narrow, by our tests.", "With spin–orbit coupling a gap in r²SCAN is usually too narrow, so it needn't be nearer the real one than the gap without."], "values": {"r²SCAN_gap_without_the_coupling_eV": 3.1, "r²SCAN_gap_with_the_coupling_eV": 2.96, "valence_top_at": "near k = (0.46, 0.5, 0.5)", "conduction_bottom_at": "near k = (0.08, −0.46, 0.04)", "valence_spin_splitting_meV": 4, "valence_spin_splitting_coefficient_α_eV_Å": 0.08, "conduction_spin_splitting_meV": 25, "conduction_spin_splitting_coefficient_α_eV_Å": 0.19}, "structure": {"cell": {"a": 6.999, "b": 7.243, "c": 7.843, "alpha": 76.39, "beta": 76.63, "gamma": 73.66}, "sites": [["Pb", "1a", 0, 0, 0], ["Pb", "1a", 0.0168, 0.0841, 0.4871], ["Pb", "1a", 0.1926, 0.5564, 0.328], ["Pb", "1a", 0.566, 0.9541, 0.8559], ["Pb", "1a", 0.6642, 0.4707, 0.6621], ["Pb", "1a", 0.7514, 0.4872, 0.1711], ["B", "1a", 0.0431, 0.6396, 0.7983], ["B", "1a", 0.1895, 0.3099, 0.6991], ["B", "1a", 0.2023, 0.3453, 0.0069], ["B", "1a", 0.4906, 0.8596, 0.3942], ["B", "1a", 0.5234, 0.1634, 0.1583], ["B", "1a", 0.53, 0.1572, 0.4825], ["O", "1a", 0.0334, 0.2586, 0.0983], ["O", "1a", 0.0455, 0.1889, 0.7305], ["O", "1a", 0.0782, 0.5215, 0.6735], ["O", "1a", 0.117, 0.562, 0.9557], ["O", "1a", 0.305, 0.266, 0.8427], ["O", "1a", 0.3255, 0.2877, 0.5236], ["O", "1a", 0.3445, 0.3235, 0.1262], ["O", "1a", 0.4699, 0.9702, 0.2272], ["O", "1a", 0.4866, 0.6675, 0.4335], ["O", "1a", 0.5153, 0.9504, 0.5223], ["O", "1a", 0.614, 0.2102, 0.2933], ["O", "1a", 0.6627, 0.1712, 0.5965], ["O", "1a", 0.6709, 0.1463, 0.9938], ["O", "1a", 0.9023, 0.4318, 0.407], ["O", "1a", 0.9314, 0.8271, 0.7695]], "relaxed_in": "r²SCAN", "starting_structure": "a calculated one from the Materials Project"}, "ground_state": {"method": "r²SCAN", "program": "dft", "energy_above_hull_meV_per_atom": 0, "magnetic_order": "none"}, "notes_on_the_results": {"notes": ["Without the coupling, neither edge is a threefold level that lies clear of the other bands, so no split-off energy is given.", "Spins at the valence edge: the band's two branches lie 4.4 meV apart. The edge lies 0.040 Å⁻¹ from the zone-boundary point k = (0.5, 0.5, 0.5), where time reversal makes them meet, and under 1 meV higher than the band there. Near that point they part by 2αk, with a linear coefficient α of 0.08 eV Å roughly along [3 −3 2], under 0.05 roughly along [3 1 −2], and next to nothing at right angles to both. The spins mix Rashba's pattern with a radial one. Their component along any one axis makes up at most 76% of their squared length, with each direction of k weighted by its splitting squared. Rashba's pattern makes up 52% of the spins' squared length, with the same weights.", "Spins at the conduction edge: the band's two branches lie 25 meV apart. The edge lies 0.078 Å⁻¹ from the zone-boundary point k = (0, 0.5, 0), where time reversal makes them meet, and 4.5 meV lower than the band there. Near that point they part by 2αk, with a linear coefficient α of 0.19 eV Å roughly along [2 −2 1], 0.16 roughly along [3 2 −1], and 0.06 at right angles to both. The spins mix Rashba's pattern with Dresselhaus's. Their component along any one axis makes up at most 55% of their squared length, with each direction of k weighted by its splitting squared. Rashba's pattern makes up 18% of the spins' squared length, with the same weights."]}, "run_times": {"this_property": ["r²SCAN+SOC single point with band energies (27 atoms, 36 k-points, with a search for the band edges over many further k-points): 2.2 min on 16 vCPUs (AMD EPYC)."]}}